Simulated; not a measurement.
{"formula": "TaNiSe3", "space_group": "Ama2", "property": "plasma frequency and Fermi velocity", "method": {"name": "r²SCAN+rVV10", "program": "The DFT code and BoltzTraP2 26.3.1", "known_error": "In our tests on 28 metals, its plasma frequencies missed the measured ones by 13% in the median and were mostly too high, most of all in the magnets Fe and FeSn, at 1.7 and 2.6 times the measured."}, "notes": ["BoltzTraP2 interpolated the bands from 168 irreducible k-points. The sums over the Fermi surface are at 300 K, without spin–orbit coupling. The plasma frequency is Drude's, unscreened. All electrons are taken to have one mean free path λ, which isn't calculated. Correlations that make electrons heavier are left out."], "values": {"plasma_frequency_eV": 2.06, "rms_fermi_velocity_1e5_m_per_s": 2.74, "resistivity_times_mean_free_path_1e-16_ohm_m2": 33.5, "lowest_plasma_frequency_eV": 1.09, "highest_plasma_frequency_eV": 2.88, "resistivity_times_mean_free_path_along_best_axis_1e-16_ohm_m2": 18.5, "resistivity_times_mean_free_path_along_worst_axis_1e-16_ohm_m2": 91.8}, "structure": {"cell": {"a": 3.49, "b": 21.602, "c": 5.964}, "sites": [["Ni", "4b", 0.25, 0.1319, 0], ["Ta", "4b", 0.25, 0.3359, 0.1672], ["Se", "4b", 0.25, 0.122, 0.3912], ["Se", "4b", 0.25, 0.2327, 0.8649], ["Se", "4b", 0.25, 0.4312, 0.3978]], "relaxed_in": "r²SCAN+rVV10", "starting_structure": "a calculated one from the Alexandria database"}, "ground_state": {"method": "r²SCAN+rVV10", "program": "dft", "energy_above_hull_meV_per_atom": 102, "magnetic_order": "none"}, "notes_on_the_results": {"notes": ["The plasma frequency is 2.88 eV along a, 1.81 along c and 1.09 along b, with a root mean square of 2.06. On their own k-mesh, these sums have 0.49 states per eV and atom at the Fermi level.", "The resistivity times λ is 18.5 × 10⁻¹⁶ Ω m² along a, 40.6 along c and 91.8 along b, with a harmonic mean of 33.5."]}, "run_times": {"this_property": ["r²SCAN+rVV10 single point with band energies, 3 runs (10 atoms, 192 k-points): from 12 s (bands at 72 k-points) to 35 s (bands at 320 k-points) on 16 vCPUs, summing to 73 s.", "BoltzTraP2, band interpolation and Boltzmann transport, 2 runs (10 atoms): 3 s (7 bands, 72 irreducible k-points) and 3 s (8 bands, 168 irreducible k-points) on 4 vCPUs.", "Together these used 20 vCPU-minutes."]}}